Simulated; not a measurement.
{"formula": "RuAl14", "space_group": "P4_2/mnm", "property": "plasma frequency and Fermi velocity", "method": {"name": "r²SCAN", "program": "The DFT code and BoltzTraP2 26.3.1", "known_error": "In our tests on 28 metals, its plasma frequencies missed the measured ones by 13% in the median and were mostly too high, most of all in the magnets Fe and FeSn, at 1.7 and 2.6 times the measured."}, "notes": ["BoltzTraP2 interpolated the bands from 2035 irreducible k-points. The sums over the Fermi surface are at 300 K, without spin–orbit coupling. The plasma frequency is Drude's, unscreened. All electrons are taken to have one mean free path λ, which isn't calculated. Correlations that make electrons heavier are left out."], "values": {"plasma_frequency_eV": 4.38, "rms_fermi_velocity_1e5_m_per_s": 5.23, "resistivity_times_mean_free_path_1e-16_ohm_m2": 15.0, "lowest_plasma_frequency_eV": 4.27, "highest_plasma_frequency_eV": 4.43, "resistivity_times_mean_free_path_along_best_axis_1e-16_ohm_m2": 14.6, "resistivity_times_mean_free_path_along_worst_axis_1e-16_ohm_m2": 15.9}, "structure": {"cell": {"a": 9.649, "c": 5.068}, "sites": [["Ru", "2a", 0, 0, 0], ["Al", "4f", 0.4039, 0.4039, 0], ["Al", "8i", 0.0693, 0.7391, 0], ["Al", "8i", 0.131, 0.4518, 0], ["Al", "8j", 0.1732, 0.1732, 0.2513]], "relaxed_in": "r²SCAN", "starting_structure": "a calculated one from the Open Quantum Materials Database"}, "ground_state": {"method": "r²SCAN", "program": "dft", "energy_above_hull_meV_per_atom": 100, "magnetic_order": "none"}, "notes_on_the_results": {"notes": ["The plasma frequency is 4.43 eV in the ab plane and 4.27 along c, with a root mean square of 4.38. On their own k-mesh, these sums have 0.42 states per eV and atom at the Fermi level.", "The resistivity times λ is 14.6 × 10⁻¹⁶ Ω m² in the ab plane and 15.9 along c, with a harmonic mean of 15.0."]}, "run_times": {"this_property": ["r²SCAN single point with band energies, 13 runs (30 atoms, 90 k-points): from 9 s (bands at 27 k-points) to 33 s (bands at 804 k-points) on 16 vCPUs, summing to 5.0 min.", "BoltzTraP2, band interpolation and Boltzmann transport, 6 runs (30 atoms, 14 bands): from 3 s (27 irreducible k-points) to 39 s (2,035 irreducible k-points) on 4 vCPUs (AMD EPYC), summing to 67 s.", "Together these used 84 vCPU-minutes."]}}